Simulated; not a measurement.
{"formula": "CsZnGaAs2", "space_group": "C2/m", "property": "band gap", "method": {"name": "HSE06, without phonons or spin–orbit coupling, but for the values that name the coupling", "program": "dft", "known_error": "In our tests on 27 semiconductors to which it gave under 1 eV, HSE06 missed the measured gap by 0.2 eV on average."}, "notes": ["HSE06's band edges were sought on its k-mesh, at points where the ground state's bands lie at or near their edges, and where its own levels pointed to a narrower gap. So a place that symmetry doesn't fix is usually taken from those bands, and is only rough.", "Coordinates of k are in the reciprocal axes of the conventional cell."], "structure": {"cell": {"a": 13.335, "b": 4.103, "c": 10.227, "beta": 98.3}, "sites": [["Cs", "4i", 0.1518, 0, 0.1574], ["Zn", "4i", 0.1775, 0, 0.5692], ["Ga", "4i", 0.4496, 0, 0.3309], ["As", "4i", 0.1169, 0, 0.7914], ["As", "4i", 0.3725, 0, 0.5587]], "relaxed_in": "r²SCAN+rVV10", "starting_structure": "a calculated one from the Alexandria database"}, "values": {"band_gap_eV": 0.96, "gap_type": "indirect", "valence_top_at": "zone-boundary point k = (0, 0, 0.5)", "conduction_bottom_at": "near k = (0.73, 0, 0.25)", "least_direct_gap_eV": 1.09, "least_direct_gap_at": "near k = (0.67, 0, 0.28)", "band_gap_with_spin_orbit_eV": 0.92}, "ground_state": {"method": "r²SCAN+rVV10", "program": "dft", "energy_above_hull_meV_per_atom": 54, "band_gap_eV": 0.58, "magnetic_order": "none"}, "notes_on_the_results": {"notes": ["The gap with spin–orbit coupling is HSE06's, less the 0.04 eV that the coupling takes from the gap in r²SCAN on this structure.", "The remaining notes are on the crystal's structure and ground state.", "The crystal lies 54 meV per atom above another structure of this formula, one from our own calculations in space group P2_1/c."]}, "run_times": {"this_property": ["HSE06 single point with band energies (10 atoms, 60 k-points, bands at 4 k-points): 27 s on 16 vCPUs (Intel Xeon).", "r²SCAN single point, 2 runs (10 atoms): 11 s (40 k-points) and 23 s (144 k-points) on 4 vCPUs (Intel Xeon).", "r²SCAN single point with band energies (10 atoms, 96 k-points, bands at 141 k-points): 15 s on 16 vCPUs (Intel Xeon).", "r²SCAN single point with band energies (10 atoms, 96 k-points, bands at 21 k-points): 23 s on 4 vCPUs (Intel Xeon).", "r²SCAN+SOC single point with band energies (10 atoms, 60 k-points, with a search for the band edges over many further k-points): 13 s on 16 vCPUs (Intel Xeon).", "Together these used 18 vCPU-minutes.", "Of these, the runs added for a study of the band edges with spin–orbit coupling (methods run: r²SCAN, r²SCAN+SOC) used 11 vCPU-minutes.", "A calculation may also rest on runs that weren't added for it."]}}